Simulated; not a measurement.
{"formula": "SrPbMnBr6", "space_group": "P-31c", "property": "relaxed structure and formation energy", "method": {"name": "r²SCAN+U+rVV10 (U = 1.7 eV on Mn)", "program": "dft", "known_error": "On oxides and halides with a U in our tests, it missed measured formation enthalpies by 0.03 eV per atom and volumes by 2% on average. Its competing phases and elements may have used any of our builds. Put on one zero, their energies agreed within 0.13 meV per atom in nine of ten, but about one magnetic run in fifty ended in another state."}, "notes": ["A learned potential took the relaxation's first steps, and DFT finished it. No distortion of lower symmetry was looked for, except any that an order of spins or orbitals brings, so the crystal may be unstable against one.", "The values with spin–orbit coupling rest on a further run, with no atom moved and the spins started along c. All the others leave it out. In our tests on four compounds of Pb, formation energies lay 0.12 eV per atom below measured enthalpies on average without the coupling, and 0.03 below with it.", "The hull is built from a list of measured and predicted phases of these elements, in the same method. Most of those were relaxed by a learned potential and then loosely by DFT, which in a few left the potential's cell as it was.", "The energies of the metals with a U, and of O₂, F₂ and Cl₂, each have a shift that is fitted to measured formation enthalpies.", "Our list of phases has no other structure of this formula, so none was compared.", "In our tests on five chlorides and bromides, the gap in r²SCAN with a U was up to 1.5 eV too narrow.", "With spin–orbit coupling a gap in r²SCAN+U+rVV10 is usually too narrow, so it needn't be nearer the real one than the gap without.", "r²SCAN+U+rVV10 can choose the wrong magnetic order, or give one to a crystal that really has none."], "structure": {"cell": {"a": 7.315, "c": 12.768}, "sites": [["Sr", "2c", "1/3", "2/3", 0.25], ["Pb", "2b", 0, 0, 0], ["Mn", "2d", "2/3", "1/3", 0.25], ["Br", "12i", 0.0344, 0.3663, 0.6265]], "relaxed_in": "r²SCAN+U+rVV10 (U = 1.7 eV on Mn)", "before_relaxation": {"source": "a calculated one from the Alexandria database", "space_group": "P-31c", "cell": {"a": 7.377, "c": 13.081}, "sites": [["Sr", "2c", "1/3", "2/3", 0.25], ["Pb", "2b", 0, 0, 0], ["Mn", "2d", "2/3", "1/3", 0.25], ["Br", "12i", 0.0374, 0.3672, 0.6289]]}}, "values": {"formation_energy_eV_per_atom": -1.524, "energy_above_hull_meV_per_atom": 56, "band_gap_eV": 3.53, "gap_is_direct": true, "least_direct_gap_eV": 3.53, "density_g_per_cm3": 4.65, "volume_Å3_per_atom": 32.87, "magnetic_order": "antiferromagnetic", "kind_of_order_is_decided_in_this_method": true, "net_moment_μB_per_formula_unit": 0.0, "formation_energy_with_spin_orbit_eV_per_atom": -1.489, "band_gap_with_spin_orbit_eV": 2.73, "dimensions_of_bonding": 3, "is_polar": false, "nearest_neighbours_Å": {"Mn–Br": 2.7, "Sr–Br": 3.02, "Pb–Br": 3.03}, "neighbours": {"Sr": "6 Br at 3.02 Å [SrBr₆ octahedron, angles 79 to 95°]", "Pb": "6 Br at 3.03 Å [PbBr₆ octahedron, angles 86 to 94°]", "Mn": "6 Br at 2.70 Å [MnBr₆ octahedron]", "Br": "1 Mn at 2.70 Å, 1 Sr at 3.02 Å and 1 Pb at 3.03 Å"}, "lowest_mixture_of_other_formulas": [{"formula": "Sr2MnBr6", "space_group": "P2_1/c", "share_of_atoms": 0.5, "formation_energy_eV_per_atom": -2.037, "structure_is_from": "Alexandria"}, {"formula": "PbBr2", "space_group": "Pnma", "share_of_atoms": 0.333, "formation_energy_eV_per_atom": -1.055, "structure_is_from": "the Materials Project"}, {"formula": "MnBr2", "space_group": "P-3m1", "share_of_atoms": 0.167, "formation_energy_eV_per_atom": -1.259, "structure_is_from": "the Materials Project"}], "energy_above_that_mixture_meV_per_atom": 56}, "notes_on_the_results": {"notes": ["Through its 6 Br, Sr shares edges with 3 Mn, and corners with 6 Pb. Through its 6 Br, Pb shares corners with 6 Sr and 6 Mn. Through its 6 Br, Mn shares edges with 3 Sr, and corners with 6 Pb.", "The formation energy is relative to fcc Sr (ferromagnetic in r²SCAN+rVV10, unlike the real metal; the moments lower that metal by about 8 meV per Sr atom), fcc Pb, Mn's fitted energy and solid Br₂.", "The spins lie 7.3 Å or more apart and hardly couple, so they would be paramagnetic at all but the lowest temperatures.", "Occupations of the d shells' natural orbitals, out of 1 for each spin, with U = 1.7 eV on Mn: Mn, majority 1.00 × 3, 0.99 × 2 and minority 0.10 × 2, 0.02 × 3.", "The band gap is direct, at H."]}, "run_times": {"relaxation_and_ground_state": ["The learned potential PET-OMat, first guess at the structure, which DFT may not use (18 atoms): 6 s on 4 vCPUs (Intel Xeon).", "r²SCAN+U+rVV10 single point, 9 runs (spin-polarised): from 8 s (18 atoms, 32 k-points, light settings) to 25 s (18 atoms, 75 k-points) on 16 vCPUs (Intel Xeon), summing to 2.8 min.", "r²SCAN+U+rVV10 relaxation (18 atoms, 32 k-points, spin-polarised, 4 steps): 24 s on 16 vCPUs (Intel Xeon).", "r²SCAN+U+rVV10 single point with band energies, 3 runs (18 atoms, spin-polarised): from 20 s (12 k-points, bands at 11 k-points) to 42 s (75 k-points, bands at 26 k-points) on 16 vCPUs, summing to 83 s.", "r²SCAN+U+rVV10+SOC single point with band energies, 2 runs (18 atoms, 12 k-points): 39 s (bands at 11 k-points) and 73 s (with a search for the band edges over many further k-points) on 16 vCPUs (Intel Xeon).", "Together these used 1.7 vCPU-hours."]}}